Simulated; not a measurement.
{"formula": "Tl3CeSb2S6", "space_group": "C2/m", "property": "orbital make-up of the electronic states", "method": {"name": "r²SCAN+rVV10, with Löwdin's projections of the states", "program": "our DFT code", "known_error": "In our tests on 61 crystals, our DFT code and VASP agreed within 0.05 eV on a centre and 1 point on a share nine times in ten, but another choice of orbitals often changes a share by 10 to 60% of itself, and typically moves a centre by 0.1 eV, or by 0.3 for an early metal's d and 0.7 for a metal's p."}, "notes": ["Our DFT code projects the states on free atoms' orbitals, made orthogonal by Löwdin's method, and our own script averages over energy, so counts and shares are approximate.", "A shell's centre is the mean energy of the middle 80% of its filled states, over all its element's atoms, and its marks are the means around their 10% and 90% points. Its count includes its share of the bonds, so a formally empty shell has one too.", "Densities of states are of both spins, and are converged to about 5%, except beside narrow peaks and in dips. Those at the Fermi level are averaged over about 0.1 eV, so beside a steep edge they take in its tail.", "The rest of the states lies in shells that aren't named, such as most elements' outer s, or in no orbital, as between the atoms. Most metals' empty p shells aren't projected on, so their neighbours' counts and shares take in part of that weight.", "The d shell of Ce is wide enough to take in part of the neighbours' states, so its weight in the filled states and at the Fermi level can be too high.", "These states are calculated without spin–orbit coupling, which would split Ce 4f, Sb 5p and Tl 6p.", "The remaining notes are on the crystal's structure and ground state.", "r²SCAN leaves the 4f electron of trivalent Ce at the Fermi level, which can make an insulator a metal. A partly filled 4f shell has several states in r²SCAN, and a calculation can end in one that is up to 0.1 eV per atom above the lowest.", "r²SCAN+rVV10 can give a metal moments that are too large, or that the real one lacks, and can choose the wrong order."], "caution": "Some of these results are doubtful; see the notes after them.", "structure": {"cell": {"a": 7.065, "b": 12.2, "c": 7.706, "beta": 107.7}, "sites": [["Tl", "2a", 0, 0, 0], ["Tl", "4g", 0, 0.3356, 0], ["Ce", "2d", 0, 0.5, 0.5], ["Sb", "4h", 0, 0.166, 0.5], ["S", "4i", 0.2239, 0, 0.7019], ["S", "8j", 0.241, 0.3292, 0.7074]], "relaxed_in": "r²SCAN+rVV10", "starting_structure": "a calculated one from the Alexandria database"}, "values": {"filled_shells": {"Tl 6s": {"electrons_per_atom": 1.9, "centre_eV": -5.5, "lower_mark_eV": -7.0, "upper_mark_eV": -2.0}, "Tl 6p": {"electrons_per_atom": 0.9, "centre_eV": null, "lower_mark_eV": null, "upper_mark_eV": -2.2}, "Ce 5d": {"electrons_per_atom": 1.8, "centre_eV": null, "lower_mark_eV": null, "upper_mark_eV": -1.6}, "Ce 4f": {"electrons_per_atom": 1.2, "centre_eV": -0.39, "lower_mark_eV": -2.6, "upper_mark_eV": -0.1}, "Sb 5s": {"electrons_per_atom": 1.9, "centre_eV": -8.88, "lower_mark_eV": -13.7, "upper_mark_eV": -1.5}, "Sb 5p": {"electrons_per_atom": 2.2, "centre_eV": null, "lower_mark_eV": null, "upper_mark_eV": -3.6}, "S 3p": {"electrons_per_atom": 4.6, "centre_eV": -3.55, "lower_mark_eV": -6.3, "upper_mark_eV": -1.8}}, "states_at_the_fermi_level_per_eV_per_atom": 0.037, "mean_states_per_eV_per_atom_in_ranges_from_the_fermi_level": {"−1.5 to 0 eV": 0.2, "−0.3 to 0 eV": 0.28, "0 to 0.3 eV": 0.018, "0 to 1.5 eV": 0.52}, "shares_at_the_fermi_level_percent": {"Ce 4f": 94, "S 3p": 2, "Tl 6p": 2, "Sb 5p": 1, "the rest": 1}, "states_at_the_fermi_level_per_eV_per_atom_of_its_element": {"Tl 6s": 0.0, "Tl 6p": 0.002, "Ce 5d": 0.0, "Ce 4f": 0.42, "Sb 5s": 0.0, "Sb 5p": 0.003, "S 3p": 0.001}}, "ground_state": {"method": "r²SCAN+rVV10", "program": "our DFT code", "energy_above_hull_meV_per_atom": 31, "magnetic_order": "ferromagnetic", "kind_of_order_is_decided_in_this_method": false}, "notes_on_the_results": {"notes": ["Part of Tl 6p lies far down, among the s bands, which pull its lower mark down to −13.7 eV, and can pull its centre too, which comes out at −5.67 eV, so neither is given as a value.", "Part of Ce 5d lies far down, among the s bands, which pull its lower mark down to −13.6 eV, and can pull its centre too, which comes out at −4.91 eV, so neither is given as a value.", "Part of Sb 5p lies far down, among the s bands, which pull its lower mark down to −12.7 eV, and can pull its centre too, which comes out at −5.62 eV, so neither is given as a value.", "Energies are from the Fermi level, and states are counted down to −12 eV, or −17 for Tl 6s, Tl 6p, Ce 5d, Sb 5s, Sb 5p and S 3p. A shell may have gaps between its marks, so its centre is a mean and needn't be a level. Weight in a distant band can pull a mark far out, and the centre too.", "Averaged over about 0.1 eV, the curve that gives the ranges' means has 0.125 at its own Fermi level, so the figures at the Fermi level depend much on how the states are smeared and sampled.", "Within 1.5 eV of the Fermi level the density of states, per eV and atom and averaged over about 0.1 eV, is highest (1.17) at the upper end of that range. Unaveraged, it is under 0.002, as in a gap or a very light band, from about −1.02 to −0.18 eV.", "The remaining notes are on the crystal's structure and ground state.", "The magnetic order is undecided, since the lowest states are too close to rank with confidence.", "The magnetic order is in doubt, since the runs that ranked the orders may have filled the orbitals differently.", "The ground state's Fermi level lies about 0.2 eV above a gap of about 0.9 eV, with 1 electron between them for every 12 atoms.", "Spin–orbit coupling takes the ground state's density of states at the Fermi level from 0.04 to 0.23 per eV per atom."]}, "run_times": {"this_property": ["Our DFT code, r²SCAN+rVV10 single point with density of states (12 atoms, 180 k-points, 1,089-point k-mesh for the density of states, spin-polarised): 3.2 min on 16 vCPUs (Intel Xeon)."]}}